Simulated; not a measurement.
{"formula": "Sr2Cu3Ga4Ge", "space_group": "P-4m2", "property": "optical response and colour of a metal", "method": {"name": "r²SCAN", "program": "dft", "known_error": "In our tests on 21 metals, its reflectance near 633 nm missed the measured one by 4 percentage points in the median, but by 19 to 28 in copper, TiN and AuAl₂, and in an earlier test by 38 in VN."}, "notes": ["The spectrum is that of independent particles, without local fields or spin–orbit coupling. The free electrons' damping isn't calculated, but taken as 0.1 eV. The transitions between bands are smeared by 0.1 eV, and their lifetimes, which would smooth peaks and dips, are left out.", "A reflectance is a flat surface's at normal incidence, and the colour is that of its mirror reflection in daylight. They and ε are means over polarisations. The film is free-standing and has that mean ε, and the sunlight is AM1.5G. The sphere is far smaller than the wavelength, and a value for a range is a mean over photon energy.", "r²SCAN puts the filled d bands of Cu too high, so any transitions from them begin too low, in a true metal by some tenths of an eV.", "The lowest plasmon is taken as the first energy at which ε₁ rises through zero with an ε₂ under 2, or under 5 if that zero is sharp. The strongest peak of energy loss can lie far higher. Over 8 eV ε₁ often grazes zero, so the plasmon can be many eV wide, and another zero could have counted. Its energy hasn't been tested against measurement."], "values": {"unscreened_plasma_energy_of_free_electrons_eV": 5.01, "least_unscreened_plasma_energy_over_polarisations_eV": 3.58, "polarisation_of_plasmon_and_onset": "across c", "lowest_plasmon_eV": 13.04, "interband_onset_eV": null, "reflectance_percent": {"450 nm": 49, "550 nm": 60, "633 nm": 65, "650 nm": 64}, "permittivity_at_633_nm": {"ε1": -10, "ε2": 19}, "interband_ε2": {"0.5 eV": 74, "0.75 eV": 69, "1 eV": 33, "1.25 eV": 19, "1.5 eV": 16, "2 eV": 18, "3 eV": 11, "5 eV": 6.0}, "plasmonic_quality_−ε1/ε2_at_633_nm": 0.54, "colour_CIELAB": {"L*": 82, "a*": 0, "b*": 10, "C*": 10}, "sunlight_absorbed_by_an_opaque_piece_percent": 34, "daylight_through_a_10_nm_film_percent": 29, "width_of_hyperbolic_range_eV": 0.0, "absorption_of_a_small_sphere_in_water_um2_per_um3": {"400 to 700 nm": 20, "700 to 1350 nm": 5.4}, "mean_interband_ε2_from_800_to_2500_nm": 41}, "structure": {"cell": {"a": 4.248, "c": 10.589}, "sites": [["Sr", "2g", 0, 0.5, 0.2537], ["Cu", "1a", 0, 0, 0], ["Cu", "2g", 0, 0.5, 0.6257], ["Ga", "1c", 0.5, 0.5, 0.5], ["Ga", "1d", 0, 0, 0.5], ["Ga", "2g", 0, 0.5, 0.8608], ["Ge", "1b", 0.5, 0.5, 0]], "relaxed_in": "r²SCAN", "starting_structure": "a calculated one from the Alexandria database"}, "ground_state": {"method": "r²SCAN", "program": "dft", "energy_above_hull_meV_per_atom": 81, "magnetic_order": "none"}, "notes_on_the_results": {"notes": ["The free electrons' plasma energy is 5.01 eV (5.6 across c and 3.6 along c). The plasmon is given for light polarised across c, where the crystal conducts best. With the transitions between bands, the lowest plasmon lies at 13.04 eV, where that polarisation's ε₁ rises through zero and ε₂, with the free electrons' part, is 0.43.", "Up to 8 eV, the mean ε₂ of the transitions between bands has a local peak of 23 at 1.8 eV. For light polarised across c, the ε₂ of the transitions between bands is already over 1 at 0.3 eV, the lowest energy that is looked at, so no onset is given. A clear window, in which it stays under 1 just above the plasmon, is looked for only where the plasmon lies under 5 eV.", "At 633 nm, by axis, ε is −13 + 24i across c and −5.8 + 9.8i along c. Depending on the polarisation, it reflects 68% across c and 57% along c, a contrast of 11 points.", "The absorption of a small sphere of it in water has no strong, clear peak between 0.5 and 5 eV, but rises to 92 μm² per μm³ by 5 eV. The sphere's plasmon needs ε₁ near −3.5 and a small ε₂.", "From 2.48 eV to 3.30 eV, ε₁ is negative for one polarisation and positive for another, and that is the widest of several such stretches. But to count as hyperbolic it has to be larger in size than ε₂ in both, and no such range is 0.05 eV wide. Within that stretch it comes nearest at 2.84 eV, where ε is −4.5 + 10i across c and 3.1 + 9.7i along c."]}, "run_times": {"this_property": ["r²SCAN single point with independent-particle optics (10 atoms, 294 k-points, 147-point k-mesh for the optics, 140 bands, k·p interpolation between the k-points): 95 s on 4 vCPUs (AMD EPYC)."]}}